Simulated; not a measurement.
{"material": "amorphous Si₇₂Ba₁₉Mg₉ oxynitride with 59% N", "nominal_atomic_percent": {"Ba": 8.16, "Mg": 3.87, "N": 33.66, "O": 23.39, "Si": 30.93}, "how_its_cells_were_made": "The learned potential PET-MAD-S 1.6 cooled 6 melts of about 101 atoms (starting temperature 3400 to 4200 K) at 76 to 93 K/ps, with its pressure corrected to DFT's, to 45% of their starting temperature, and then to 300 K in a few ps. VASP, in r²SCAN+rVV10 without spin, then relaxed each glass's atoms and volume at 0 K. Springs kept the hot anions from pairing. So fast a quench leaves more disorder than a real glass has, and the composition may really crystallise or unmix.", "cell": "Number 4 of 6. One cell's values scatter about the glass's.", "atoms_in_the_cell": {"Ba": 8, "Mg": 4, "N": 34, "O": 25, "Si": 32}, "structure": {"method": "A learned potential's quench, last relaxed in r²SCAN+rVV10 by our DFT code.", "cubic_cell_side_angstrom": 11.247, "positions_angstrom": {"Ba": [[1.45, 2.81, 2.33], [9.55, 0.71, 0.06], [3.78, 7.81, 9.2], [4.85, 2.67, 8.76], [5.0, 10.66, 4.5], [8.16, 8.0, 5.9], [0.25, 11.05, 7.88], [0.55, 8.94, 11.12]], "Mg": [[7.43, 3.94, 10.64], [9.96, 5.27, 0.26], [1.38, 8.43, 3.53], [6.21, 6.77, 0.78]], "N": [[7.8, 1.83, 4.33], [9.47, 4.46, 8.07], [8.82, 4.23, 3.28], [3.55, 1.32, 6.09], [5.79, 0.2, 1.02], [4.57, 9.44, 0.19], [0.58, 10.18, 2.45], [0.42, 6.94, 2.4], [3.86, 8.8, 6.24], [7.19, 8.55, 0.73], [3.7, 6.47, 4.35], [10.41, 1.98, 3.35], [7.52, 2.38, 7.17], [10.23, 6.13, 4.92], [9.53, 7.23, 11.03], [5.55, 3.07, 5.18], [1.0, 5.59, 7.12], [2.87, 4.98, 9.25], [0.89, 5.14, 0.28], [5.05, 7.56, 2.22], [2.61, 7.48, 0.67], [7.54, 5.3, 0.79], [1.29, 7.82, 5.46], [0.32, 4.04, 9.18], [6.1, 5.18, 3.23], [9.61, 0.79, 5.97], [8.04, 2.0, 1.59], [3.54, 3.66, 4.01], [2.55, 0.64, 3.67], [7.86, 4.51, 5.83], [8.71, 6.88, 2.57], [9.75, 1.67, 8.72], [2.7, 0.33, 1.03], [7.83, 8.14, 8.59]], "O": [[6.12, 2.55, 10.99], [10.25, 8.58, 3.93], [1.37, 5.12, 4.59], [7.06, 10.45, 10.14], [9.4, 3.5, 10.67], [5.79, 7.32, 5.07], [2.15, 2.74, 10.8], [9.16, 10.86, 3.45], [1.76, 10.44, 5.86], [6.86, 4.45, 8.73], [9.61, 9.29, 1.47], [0.87, 1.61, 5.61], [7.4, 10.42, 5.26], [5.45, 2.58, 2.36], [3.23, 3.83, 6.76], [3.72, 0.64, 10.15], [2.61, 5.26, 2.26], [0.89, 0.42, 10.28], [10.32, 3.48, 5.54], [3.09, 9.42, 2.6], [8.15, 10.94, 7.88], [10.42, 6.9, 8.57], [9.65, 9.51, 9.55], [1.78, 8.92, 8.05], [3.79, 6.26, 7.06]], "Si": [[9.27, 7.72, 9.44], [10.26, 9.84, 2.88], [10.95, 5.34, 8.19], [7.77, 5.31, 2.42], [6.32, 9.88, 0.3], [4.21, 7.25, 5.79], [2.22, 1.1, 10.79], [2.17, 8.91, 6.45], [2.12, 10.84, 2.5], [8.74, 1.2, 7.47], [6.42, 1.88, 1.2], [10.06, 3.25, 9.19], [5.23, 6.64, 3.59], [2.79, 5.17, 3.87], [2.21, 0.7, 5.3], [8.04, 9.77, 9.0], [7.17, 2.87, 5.54], [9.34, 4.62, 4.91], [1.63, 4.32, 10.23], [8.44, 0.27, 4.77], [10.26, 6.99, 3.35], [2.65, 5.12, 7.58], [3.81, 8.37, 1.45], [10.62, 1.95, 5.03], [3.88, 2.88, 5.57], [8.69, 7.93, 1.1], [4.22, 11.14, 0.35], [7.91, 4.12, 7.55], [5.26, 3.66, 3.56], [1.6, 6.24, 1.36], [8.8, 2.47, 3.01], [0.67, 6.27, 5.57]]}}, "density": {"method": "The volume that VASP's r²SCAN+rVV10 gave after the learned potential's quench.", "known_error": "It was 4% from the measured density (root mean square) in 45 oxide glasses and dense films.", "g_per_cm3": 3.47}, "thermal_conductivity": {"method": "Calculated by the harmonic theory of Allen and Feldman, in r²SCAN+rVV10 without spin, by our plane-wave PAW DFT code. That relaxed the cell's atoms again at its volume, to 0.003 eV/Å, and found its force constants by perturbation theory, at 500 eV and Γ. They were interpolated to 4×4×4 wavevectors, with the long-ranged forces of the Born charges. A mode's diffusivity sums its couplings to the others by the heat flux, and we gave that sum's delta function a Gaussian's standard deviation of 1.5 meV, which is four spacings of the lower half of the modes. The modes have Bose–Einstein statistics, and the structure is frozen at every temperature. Anharmonicity, the long free paths of sound waves, any electrons' heat and a film's interfaces are left out.", "known_error": "It usually reads low, and it failed its check on films. For about 55 bulk oxide glasses at room temperature, it gave a median 0.8 of the measured value, and 0.65 to 1.1 for eight in ten. About a quarter of those were measured as diffusivities, which we multiplied by our own heat capacities. For 19 oxide and nitride films the median was 0.8 too, but that range was 0.5 to 1.6, and it predicted the changes between one laboratory's films no better than assuming none. In–Zn and In–Ga–Zn oxides read 0.45 to 0.75, and no oxide of Hf or Zr could be checked. Other temperatures are nearly unchecked, and the cold values can be much lower still, as Si₃N₄'s was at 100 K.", "at_300_k_w_per_m_k": 0.816, "along_x_y_and_z_at_300_k_w_per_m_k": [0.806, 0.905, 0.738], "by_temperature_w_per_m_k": {"100 K": 0.341, "150 K": 0.517, "200 K": 0.648, "250 K": 0.744, "300 K": 0.816, "400 K": 0.914, "500 K": 0.973, "600 K": 1.01}}, "dielectric_response": {"method": "Perturbation theory in r²SCAN+rVV10 by our DFT code, on a shifted 2×2×2 mesh, with the ions' part from the harmonic modes at Γ. One soft mode can dominate that part in a cell.", "known_error": "These weren't themselves checked against measurements. In 356 oxide cells both constants were a median 2% above those of a method in VASP, whose static constant erred by about 25% against measured oxides. That one was 1.6 to 1.8 times too high for five of nine films with much La or Zr, and only 0.4 to 0.6 of the four highest measured constants, those of Nb₂O₅, SrTa₂O₆, LaLuO₃ and a bismuth borate.", "electronic_dielectric_constant": 3.36, "static_dielectric_constant": 8.57, "mean_born_charges_e": {"Ba": 2.7, "Mg": 1.95, "N": -2.3, "O": -2.0, "Si": 3.1}}, "run_times": ["r²SCAN+rVV10 relaxation, perturbation theory with a field and Allen–Feldman sums in our DFT code (103 atoms): 518 s on 16 vCPUs (AMD EPYC)."]}